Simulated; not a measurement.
{"formula": "LaCuSn", "space_group": "P6_3/mmc", "property": "relaxed structure and formation energy", "method": {"name": "r²SCAN", "program": "dft", "known_error": "On alloys and other crystals with few anions or none in our tests, it missed measured formation enthalpies by 0.05 eV per atom and volumes by 1.5% on average."}, "notes": ["A learned potential took the relaxation's first steps, and DFT finished it. No distortion of lower symmetry was looked for, except any that an order of spins or orbitals brings, so the crystal may be unstable against one.", "The values with spin–orbit coupling rest on a further run, with no atom moved. All the others leave it out.", "The hull is built from a list of measured and predicted phases of these elements, in the same method. Most of those were relaxed by a learned potential and then loosely by DFT, which in a few left the potential's cell as it was.", "In our tests the cohesive energies of 22 transition metals missed by 0.4 eV per atom on average, and a compound carries its elements' errors in proportion.", "The states at the Fermi level are averaged over about 0.1 eV.", "The formation energy is relative to double hcp La, fcc Cu and grey Sn.", "r²SCAN puts grey tin, the reference for Sn, about 0.1 eV per atom too far below white tin, the metal (against the real difference in Mehl et al., arXiv:2010.07168). So a metal's formation energy can be about 0.1 eV too high for each Sn atom, as our fit to measured intermetallics also finds, with a wide scatter. That changes its energy above the hull only where elemental Sn is a competing phase."], "caution": "Some of these results are doubtful; see the notes after them.", "values": {"formation_energy_eV_per_atom": -0.668, "energy_above_hull_meV_per_atom": 0, "cohesive_energy_eV_per_atom": 4.36, "band_gap_eV": 0.0, "states_at_fermi_level_per_eV_per_atom": 0.17, "unenhanced_sommerfeld_coefficient_mJ_per_K2_per_mol_of_atoms": 0.4, "density_g_per_cm3": 7.06, "volume_Å3_per_atom": 25.18, "magnetic_order": "none", "formation_energy_with_spin_orbit_eV_per_atom": -0.67, "band_gap_with_spin_orbit_eV": 0.0, "states_at_fermi_level_with_spin_orbit_per_eV_per_atom": 0.17, "dimensions_of_bonding": 3, "is_polar": false, "nearest_neighbours_Å": {"Cu–Sn": 2.63, "La–Cu": 3.37}, "neighbours": {"La": "6 Cu at 3.37 Å and 6 Sn at 3.37 Å", "Cu": "3 Sn at 2.63 Å and 6 La at 3.37 Å", "Sn": "3 Cu at 2.63 Å and 6 La at 3.37 Å"}, "lowest_mixture_of_other_formulas": [{"formula": "La3Cu2Sn4", "space_group": "C2/m", "share_of_atoms": 0.495, "formation_energy_eV_per_atom": -0.714, "structure_is_from": "Alexandria"}, {"formula": "La4Sn3", "space_group": "I-43d", "share_of_atoms": 0.265, "formation_energy_eV_per_atom": -0.931, "structure_is_by_analogy": true}, {"formula": "LaCu13", "space_group": "Fm-3c", "share_of_atoms": 0.24, "formation_energy_eV_per_atom": -0.077, "structure_is_from": "the Materials Project"}], "energy_above_that_mixture_meV_per_atom": -50}, "structure": {"cell": {"a": 4.559, "c": 8.391}, "sites": [["La", "2a", 0, 0, 0], ["Cu", "2c", "1/3", "2/3", 0.25], ["Sn", "2d", "1/3", "2/3", 0.75]], "relaxed_in": "r²SCAN", "before_relaxation": {"source": "a calculated one from the Materials Project", "space_group": "P6_3/mmc", "cell": {"a": 4.562, "c": 8.367}, "sites": [["La", "2a", 0, 0, 0], ["Cu", "2c", "1/3", "2/3", 0.25], ["Sn", "2d", "1/3", "2/3", 0.75]]}}, "notes_on_the_results": {"notes": ["Learned potentials relaxed some other structures of this formula and put them higher, and DFT didn't calculate them, so one may still be lower. The nearest is in space group P-6m2, and is estimated to lie about 30 meV per atom higher.", "The relaxed crystal is itself among the listed phases, one from the Materials Project, and the Materials Project or the COD lists a sample in its space group.", "No lower state came from starting with parallel spins.", "Its electrons could fill whole bands, but these overlap the next by at least 0.82 eV."]}, "run_times": {"relaxation_and_ground_state": ["r²SCAN single point, 5 runs (6 atoms): from 4 s (320 k-points, light settings) to 20 s (726 k-points) on 4 vCPUs, summing to 54 s.", "r²SCAN relaxation (6 atoms, 320 k-points, 5 steps): 47 s on 4 vCPUs (AMD EPYC).", "r²SCAN single point with band energies (6 atoms, 405 k-points, bands at 147 k-points): 31 s on 4 vCPUs (Intel Xeon).", "r²SCAN single point with density of states (6 atoms, 196 k-points, 1,568-point k-mesh for the density of states): 7 s on 4 vCPUs (AMD EPYC).", "r²SCAN+SOC single point with density of states (6 atoms, 196 k-points, 1,568-point k-mesh for the density of states): 48 s on 16 vCPUs (Intel Xeon).", "Together these used 22 vCPU-minutes."]}}